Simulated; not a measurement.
{"formula": "Hf4GaGe7", "space_group": "I-4m2", "property": "optical response and colour of a metal", "method": {"name": "r²SCAN", "program": "dft", "known_error": "In our tests on 21 metals, its reflectance near 633 nm missed the measured one by 4 percentage points in the median, but by 19 to 28 in copper, TiN and AuAl₂, and in an earlier test by 38 in VN."}, "notes": ["The spectrum is that of independent particles, without local fields or spin–orbit coupling. The free electrons' damping isn't calculated, but taken as 0.1 eV. The transitions between bands are smeared by 0.1 eV, and their lifetimes, which would smooth peaks and dips, are left out.", "A reflectance is a flat surface's at normal incidence, and the colour is that of its mirror reflection in daylight. They and ε are means over polarisations. The film is free-standing and has that mean ε, and the sunlight is AM1.5G. The sphere is far smaller than the wavelength, and a value for a range is a mean over photon energy.", "The lowest plasmon is taken as the first energy at which ε₁ rises through zero with an ε₂ under 2, or under 5 if that zero is sharp. The strongest peak of energy loss can lie far higher. Over 8 eV ε₁ often grazes zero, so the plasmon can be many eV wide, and another zero could have counted. Its energy hasn't been tested against measurement."], "structure": {"cell": {"a": 3.768, "c": 29.854}, "sites": [["Hf", "4e", 0, 0, 0.1779], ["Hf", "4f", 0, 0.5, 0.0735], ["Ga", "2a", 0, 0, 0], ["Ge", "2b", 0, 0, 0.5], ["Ge", "2c", 0, 0.5, 0.25], ["Ge", "2d", 0, 0.5, 0.75], ["Ge", "4e", 0, 0, 0.3463], ["Ge", "4f", 0, 0.5, 0.5928]], "relaxed_in": "r²SCAN", "starting_structure": "a guess, made by putting other elements into another crystal's structure, and relaxing or resizing it with learned potentials"}, "values": {"unscreened_plasma_energy_of_free_electrons_eV": 3.03, "least_unscreened_plasma_energy_over_polarisations_eV": 1.95, "polarisation_of_plasmon_and_onset": "across c", "lowest_plasmon_eV": 18.21, "interband_onset_eV": null, "reflectance_percent": {"450 nm": 55, "550 nm": 57, "633 nm": 58, "650 nm": 58}, "permittivity_at_633_nm": {"ε1": 7.2, "ε2": 29}, "interband_ε2": {"0.5 eV": 45, "0.75 eV": 42, "1 eV": 39, "1.25 eV": 36, "1.5 eV": 33, "2 eV": 28, "3 eV": 22, "5 eV": 14}, "colour_CIELAB": {"L*": 80, "a*": 0, "b*": 2, "C*": 2}, "sunlight_absorbed_by_an_opaque_piece_percent": 42, "daylight_through_a_10_nm_film_percent": 15, "width_of_hyperbolic_range_eV": 0.0, "absorption_of_a_small_sphere_in_water_um2_per_um3": {"400 to 700 nm": 9.9, "700 to 1350 nm": 3.3}, "mean_interband_ε2_from_800_to_2500_nm": 38}, "ground_state": {"method": "r²SCAN", "program": "dft", "energy_above_hull_meV_per_atom": 0, "magnetic_order": "none"}, "notes_on_the_results": {"notes": ["The free electrons' plasma energy is 3.03 eV (3.4 across c and 1.9 along c). The plasmon is given for light polarised across c, where the crystal conducts best. That polarisation's ε₁ first rises through zero at 0.60 eV, but with an ε₂ of 51 that is too damped to count as a plasmon. The lowest zero that is sharp, or has little loss, is the plasmon at 18.21 eV.", "For light polarised across c, the ε₂ of the transitions between bands is already over 1 at 0.3 eV, the lowest energy that is looked at, so no onset is given. A clear window, in which it stays under 1 just above the plasmon, is looked for only where the plasmon lies under 5 eV.", "At 633 nm, by axis, ε is −0.26 + 27i across c and 22 + 32i along c. Depending on the polarisation, it reflects 59% across c and 57% along c, a contrast of 2 points.", "The absorption of a small sphere of it in water has no strong, clear peak between 0.5 and 5 eV, but rises to 39 μm² per μm³ by 5 eV. The sphere's plasmon needs ε₁ near −3.5 and a small ε₂.", "From 2.61 eV to 3.26 eV, ε₁ is negative for one polarisation and positive for another, and that is the widest of several such stretches. But to count as hyperbolic it has to be larger in size than ε₂ in both, and no such range is 0.05 eV wide. Within that stretch it comes nearest at 2.88 eV, where ε is 3.1 + 20i across c and −4.1 + 27i along c."]}, "run_times": {"this_property": ["r²SCAN single point with independent-particle optics (12 atoms, 256 k-points, 128-point k-mesh for the optics, 191 bands, k·p interpolation between the k-points): 2.6 min on 4 vCPUs (AMD EPYC)."]}}